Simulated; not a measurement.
{"formula": "Na2WS4", "space_group": "I-42m", "property": "orbital make-up of the electronic states", "method": {"name": "r²SCAN+rVV10, with Löwdin's projections of the states", "program": "our DFT code", "known_error": "In our tests on 61 crystals, our DFT code and VASP agreed within 0.05 eV on a centre and 1 point on a share nine times in ten, but another choice of orbitals often changes a share by 10 to 60% of itself, and typically moves a centre by 0.1 eV, or by 0.3 for an early metal's d and 0.7 for a metal's p."}, "notes": ["Our DFT code projects the states on free atoms' orbitals, made orthogonal by Löwdin's method, and our own script averages over energy, so counts and shares are approximate.", "A shell's centre is the mean energy of the middle 80% of its filled states, over all its element's atoms, and its marks are the means around their 10% and 90% points. Its count includes its share of the bonds, so a formally empty shell has one too.", "Energies are from the valence-band top, and states are counted down to −17 eV. A shell may have gaps between its marks, so its centre is a mean and needn't be a level. Weight in a distant band can pull a mark far out, and the centre too.", "The shares of the highest filled and the lowest empty state are means over any states that are degenerate with them. Those within 0.3 eV can differ, since a flatter band nearby can outweigh that state.", "The rest of the states lies in shells that aren't named, such as most elements' outer s, or in no orbital, as between the atoms. Most metals' empty p shells aren't projected on, so their neighbours' counts and shares take in part of that weight.", "These states are calculated without spin–orbit coupling, which would split W 5d.", "The remaining notes are on the crystal's structure and ground state.", "The gap in r²SCAN+rVV10 is typically 20 to 30% too narrow, by our tests."], "caution": "The crystal's structure or ground state is in some doubt; see the notes after the results.", "structure": {"cell": {"a": 6.972, "c": 7.337}, "sites": [["Na", "4c", 0, 0.5, 0], ["W", "2a", 0, 0, 0], ["S", "8i", 0.1818, 0.1818, 0.1737]], "relaxed_in": "r²SCAN+rVV10", "starting_structure": "a calculated one from the Alexandria database"}, "values": {"filled_shells": {"W 5d": {"electrons_per_atom": 4.6, "centre_eV": null, "lower_mark_eV": null, "upper_mark_eV": -2.2}, "S 3p": {"electrons_per_atom": 4.6, "centre_eV": -2.03, "lower_mark_eV": -3.6, "upper_mark_eV": -0.6}}, "shares_within_0.3_eV_of_the_valence_band_top_percent": {"S 3p": 98, "W 5d": 1, "the rest": 1}, "shares_within_0.3_eV_of_the_conduction_band_bottom_percent": {"W 5d": 59, "S 3p": 24, "the rest": 17}, "shares_of_the_highest_filled_state_percent": {"S 3p": 99, "the rest": 1}, "shares_of_the_lowest_empty_state_percent": {"W 5d": 63, "S 3p": 17, "the rest": 20}}, "ground_state": {"method": "r²SCAN+rVV10", "program": "our DFT code", "energy_above_hull_meV_per_atom": 37, "magnetic_order": "none"}, "notes_on_the_results": {"notes": ["Part of W 5d lies far down, among the s bands, which pull its lower mark down to −8.4 eV, and can pull its centre too, which comes out at −3.33 eV, so neither is given as a value.", "The remaining notes are on the crystal's structure and ground state.", "The crystal's strongest bonds, judged by their lengths, formed layers before its relaxation, and now form a three-dimensional network.", "Another structure of this formula, one from our own calculations in space group P-42_1c, lies 20 meV per atom below the crystal."]}, "run_times": {"this_property": ["Our DFT code, r²SCAN+rVV10 single point with density of states (7 atoms, 5×5×5 k-mesh, 11×11×11 k-mesh for the density of states): 9 s on 16 vCPUs (AMD EPYC)."]}}